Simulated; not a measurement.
{"formula": "Rb3WCl2F6", "space_group": "P-3m1", "property": "refractive index and optical absorption", "method": {"name": "r²SCAN+U by independent particles, moved to HSE06's gap, without excitons, local fields, phonons or spin–orbit coupling", "program": "dft", "known_error": "We have no test on magnets, and in our tests on 54 other crystals with direct gaps over 1.2 eV, it missed the refractive index measured below the gap by 3% on average."}, "notes": ["In a magnet one shift for all transitions is crude, and those within an ion's own shell, which colour many such crystals, are missing. If p, d or f levels of W form a band edge, spin–orbit coupling mixes them, which can brighten a weak or forbidden transition, though not one that parity forbids, and can shrink the spread between polarisations.", "Spin–orbit coupling, which is left out, may change the gap and this spectrum.", "The onsets share the error of HSE06's gap. In our one test on a magnet of a 4d or 5d metal HSE06's gap was about 2 eV wider than the measured one, and in 44 magnetic insulators of 3d metals it missed by 0.7 eV on average.", "The remaining notes are on the crystal's structure and ground state.", "The gap in r²SCAN+U may be too narrow, but a U on Mo or W can also open a gap in a crystal that is really a metal.", "The magnetic orders were compared without spin–orbit coupling, which is strong on W, and can change which is lowest.", "r²SCAN+U can choose the wrong magnetic order, or give one to a crystal that really has none.", "A U can give moments to a compound with one d electron that really has none, as it does the metal SrVO₃, and VO₂, whose ions really pair."], "values": {"refractive_index_at_long_wavelengths": 1.57, "electronic_permittivity": 2.47, "refractive_index_at_589_nm": 1.59, "birefringence_at_long_wavelengths": 0.004, "birefringence_at_589_nm": 0.003, "abbe_number": null, "onset_of_direct_absorption_at_1_per_μm_eV": 3.32, "onset_above_band_gap_eV": 1.11, "onset_of_direct_absorption_at_10_per_μm_eV": 5.98, "direct_absorption_at_589_nm_per_μm": 0, "efficiency_of_an_ideal_solar_cell_0.5_μm_thick_by_direct_absorption_percent": 0.9}, "structure": {"cell": {"a": 8.333, "c": 4.442}, "sites": [["Rb", "3e", 0.5, 0, 0], ["W", "1b", 0, 0, 0.5], ["Cl", "2d", "1/3", "2/3", 0.4871], ["F", "6i", 0.1114, 0.8886, 0.73]], "relaxed_in": "r²SCAN+U (U = 3 eV on W)", "starting_structure": "a calculated one from the Alexandria database"}, "ground_state": {"method": "r²SCAN+U", "program": "dft", "energy_above_hull_meV_per_atom": 26, "magnetic_order": "antiferromagnetic"}, "notes_on_the_results": {"notes": ["Every transition is moved up by 0.04 eV, which makes the least direct gap 2.21 eV, as in HSE06. That is also its band gap.", "The transition across r²SCAN+U's least direct gap is forbidden or nearly so: its Kane energy 2|p|²/m is under 0.01 eV. No transition at that point up to 3.0 eV higher has a mean Kane energy of 1 eV.", "Direct absorption that is under 1 per μm, but can still matter in a thick piece, begins at the least direct gap of 2.21 eV.", "Some polarisation reaches 1 per μm at 3.30 eV, and each has done so by 3.67 eV. But they don't all reach it at once until 5.94 eV. By axis, it is first reached at 3.30 eV across c and 3.66 eV along c.", "Up to 9 eV, the mean ε₂, smoothed by 0.1 eV, has peaks of 2.3 at 6.8 eV, 2.3 at 7.3 eV and 1.6 at 8.2 eV.", "The mean index rises by 0.0157 from 656 to 486 nm, for an Abbe number of 37.7, which doesn't count, since the crystal absorbs at or near those wavelengths.", "Sunlight (AM1.5G) offers 10.5 mA/cm² above the band gap of 2.21 eV, of which a film 500 nm thick on a mirror, with no reflection at its front, absorbs 0.5. With only the radiative loss of a perfect absorber with that gap, a film's efficiency would be 0.9%.", "The remaining notes are on the crystal's structure and ground state.", "The crystal's relaxation began in space group C2/m with 12 atoms in the primitive cell, and ended within 0.03 Å of the higher symmetry of space group P-3m1."]}, "run_times": {"this_property": ["HSE06 single point with band energies (24 atoms, 16 k-points, bands at 4 k-points, spin-polarised): 79 s on 16 vCPUs (Intel Xeon).", "HSE06 single point with band energies (24 atoms, 16 k-points, bands at 4 k-points, spin-polarised): 68 s on 32 vCPUs (Intel Xeon).", "PBEsol+U single point, 2 runs (24 atoms, 6 k-points, spin-polarised): 12 to 17 s each on 4 vCPUs (Intel Xeon).", "PBEsol+U search for the lowest filling of the orbitals (24 atoms, 6 k-points, spin-polarised, light settings): 2.5 min on 4 vCPUs (Intel Xeon).", "r²SCAN+U single point with independent-particle optics (24 atoms, 72 k-points, 36-point k-mesh for the optics, 207 bands, k·p interpolation between the k-points, spin-polarised): 91 s on 16 vCPUs (Intel Xeon).", "r²SCAN+U single point with independent-particle optics (24 atoms, 72 k-points, 1 k-point for the optics, 50 empty bands, spin-polarised): 50 s on 16 vCPUs (Intel Xeon).", "Together these used 1.8 vCPU-hours."]}}